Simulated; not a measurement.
{"formula": "ZrMo2O8", "space_group": "C2/m", "property": "point defect", "of": {"defect": "Nb on Mo's site"}, "method": {"name": "HSE06 supercell at one k-point, with the atoms relaxed from where r²SCAN+rVV10 left them after a search in PBEsol, and corrected for its size, with r²SCAN+rVV10's changes of energy in a larger supercell of 132 atoms", "program": "VASP 6.6.1, with our DFT code for the band gap and the permittivities, and pydefect 0.10.1 for the correction", "known_error": "Only two deep acceptors' levels were checked, which were 0.06 and 0.13 eV deeper than measured; those tests had no larger supercell and no relaxation in the hybrid."}, "notes": ["Charges from +3 to −1 were calculated, in a supercell of 66 atoms whose images lie 9.7 Å apart. There, at one mean-value k-point, away from Γ, VASP relaxed 25 defect structures with PBEsol, and then, with r²SCAN+rVV10, the best at each charge that the defect held. A relaxation stops, often at its first step in the second functional, once it is predicted to gain under 4 meV more in the first or 8 meV in the second, and that gain is counted. One that runs out of steps may have up to 50 meV left. The size correction (after Kumagai and Oba) uses a static permittivity of 10 to 24 by axis.", "Where Nb has a partly filled d or f shell, its levels are less sure, since its starting structures and spins are r²SCAN's, and a hybrid too can misplace such a shell.", "This Nb has no valence electron left to give once the defect's charge is −1, so at +3 the further holes are on the host's atoms, some of which may have formed a new bond. Only the nearest neighbours are listed, so longer bonds may be left out.", "The remaining notes are on the crystal's structure and ground state.", "In a wide-gap oxide of Ti, V, Nb, Ta, Mo or W, the gap in r²SCAN+rVV10 is typically 0 to 15% below the measured edge of absorption, by our tests."], "caution": "Some of these results are doubtful; see the notes after them.", "structure": {"cell": {"a": 9.713, "b": 6.024, "c": 5.383, "beta": 94.35}, "sites": [["Zr", "2a", 0, 0, 0], ["Mo", "4i", 0.3452, 0, 0.3172], ["O", "4i", 0.1612, 0, 0.284], ["O", "4i", 0.3882, 0, 0.6325], ["O", "8j", 0.107, 0.2446, 0.8243]], "relaxed_in": "r²SCAN+rVV10", "starting_structure": "a calculated one from the Materials Project"}, "values": {"host_band_gap_eV": 4.43, "stable_charges": null, "transition_levels": [{"charges": "+3/+2", "above_valence_band_eV": 0.65, "below_conduction_band_eV": 3.78}, {"charges": "+2/-1", "above_valence_band_eV": null, "below_conduction_band_eV": null}]}, "ground_state": {"method": "r²SCAN+rVV10", "program": "our DFT code", "energy_above_hull_meV_per_atom": 26, "magnetic_order": "none"}, "notes_on_the_results": {"notes": ["VASP then relaxed the perfect cell and five of the defect's structures in HSE06, on the same lattice but without dispersion forces. The perfect cell's atoms moved by up to 0.05 Å, which gained 0.38 eV, and the defect's structures were given the same moves beforehand. The valence-band top is the perfect cell's highest level, moved by r²SCAN's step from its k-point to the true top. The gap of 4.43 eV is HSE06's by our DFT code on r²SCAN's structure, plus the 0.14 eV by which relaxing widened it at the cell's k-point.", "The study in r²SCAN has these doubts. The closed shell at a charge of +1 came out unstable beside a stable open one, from whose structure it wasn't started. So a lower form or spin of it may have been missed, and its energy and levels aren't settled. The hybrid started only from its structures, so a level beside a charge of +1 isn't settled here either.", "With r²SCAN+rVV10, VASP also relaxed the states that are stable or nearly so in a larger supercell, of 132 atoms whose images lie 12.3 Å apart, and corrected them likewise. That changed their energies by +0.10 eV at +3, +0.07 eV at +2, +0.04 eV at +1, −0.01 eV at 0 and +0.02 eV at −1. HSE06 wasn't run in that cell, and its energies at those charges are given the same changes.", "As the Fermi level rises through the gap, the defect's charge seems to go from +3 to +2, then −1. (+3/+2) lies 0.65 eV above the valence-band top and 3.78 eV below the conduction-band bottom. (+2/−1) isn't settled, and came out 1.48 eV above the valence-band top and 2.95 eV below the conduction-band bottom. It takes more than one electron at once (negative U), and there the charge +1 lies 0.24 eV higher and 0 lies 0.26 eV higher.", "Counting from the valence-band top, the study from r²SCAN+rVV10's energies, in HSE06's gap of 4.29 eV on r²SCAN's structure, has (+3/+2) at 0.49 eV; (+2/−1) at 1.29 eV. Not all of that study's levels are settled.", "At a charge of −1, it has 4 O at 1.82 to 1.88 Å, where Mo had 4 O at 1.70 to 1.78 Å. At a charge of +2, with one unpaired electron and 94% of the atoms' spin on two O, it has 5 O at 1.79 to 2.11 Å, where Mo had 4 O at 1.70 to 1.78 Å, and lies 0.6 Å off the site, and one O atom has moved 1.3 Å off its site. At a charge of +3, it has 4 O at 1.78 to 2.06 Å, where Mo had 4 O at 1.70 to 1.78 Å (of which 1 O is now 2.42 Å away), and lies 1.5 Å off the site, and one O atom has moved 1.5 Å off its site.", "The defect's own relaxation in HSE06 gained 0.10 eV at +3, 0.05 eV at +2, 0.04 eV at +1, 0.05 eV at 0 and 0.02 eV at −1.", "The following capture's numbers are only for information, and aren't settled, since one of its two states isn't counted as stable. At a charge of 0 the defect can capture an electron from the conduction-band bottom, which frees 3.21 eV. The atoms then move, by 2.6 amu^½ Å in mass-weighted distance, and give 1.51 eV to phonons, so the emission peaks at 1.71 eV. Of that relaxation, 0.36 eV is the correction for the cell's size, mostly for the ions' polarisation beyond it. The motion and its forces are only those within the cell. By the forces that set off that motion, the phonons' mean energy is 73 meV, and so the Huang–Rhys factor is 21. That makes the band 0.78 eV wide at half its height in the cold, and 0.83 eV at 300 K. The two states' parabolas cross 0.48 eV up, which is the classical barrier to capture without light. Any error in HSE06's gap passes into these energies. This capture is at the level (0/−1), 1.22 eV above the valence-band top and 3.21 eV below the conduction-band bottom. That isn't among the levels above, since the state at a charge of 0 misses being stable by 0.26 eV where it comes nearest. In that state, with one unpaired electron and 83% of the atoms' spin on one O, it has 4 O at 1.83 to 2.03 Å, where Mo had 4 O at 1.70 to 1.78 Å.", "In the study in r²SCAN, the last hole at a charge of +3 is bound hardly more deeply, if at all, than one that traps itself in the perfect crystal, which gains 0.69 eV with its self-interaction avoided. So it may belong or pass to the host, and that charge may not be stable. In such a compound of Mo, HSE06's gap may be too wide as well as too narrow, and the levels' depths err with it.", "The remaining notes are on the crystal's structure and ground state.", "The crystal's relaxation moved far from the starting structure.", "The crystal lies 26 meV per atom above another structure of this formula, a measured one (COD 1540280) in space group C2/c."]}, "run_times": {"this_property": ["Our DFT code, r²SCAN single point, 2 runs (11 atoms): 8 s (72 k-points) and 14 s (240 k-points) on 4 vCPUs (AMD EPYC).", "Our DFT code, r²SCAN single point with band energies (11 atoms, 72 k-points, bands at 123 k-points): 7 s on 16 vCPUs (AMD EPYC).", "Our DFT code, r²SCAN single point with band energies, 2 runs (11 atoms): 8 s (135 k-points, bands at 4 k-points) and 9 s (72 k-points, bands at 19 k-points) on 4 vCPUs (AMD EPYC).", "Our DFT code, HSE06 single point with band energies (11 atoms, 36 k-points, bands at 5 k-points): 49 s on 16 vCPUs (AMD EPYC).", "Our DFT code, r²SCAN DFPT Γ-point phonons, permittivity and Born charges with their ground state (11 atoms, 72 k-points, further k-points of its own for the field's response): 19 s on 16 vCPUs (AMD EPYC).", "pydefect, finite-size charge corrections, 36 runs: 2 to 3 s each on 4 vCPUs, summing to 81 s.", "Its runs, timed or not, include those on the perfect crystal, and the semilocal search for the defect's structures."]}}